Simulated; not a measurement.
{"formula": "Y4Mo2Ga3C3", "space_group": "C2/c", "property": "electric field gradients and quadrupole couplings", "method": {"name": "r²SCAN", "program": "dft", "known_error": "In our tests on 74 crystals, 83 quadrupole couplings of various elements lay typically 10% from the measured ones, and within 25% four times in five, though small ones can be far off."}, "notes": ["The gradients are for atoms at rest. Vzz is the tensor's principal value of largest size. A coupling is the size of eQVzz/h, for the isotope's tabulated quadrupole moment Q (Stone, IAEA, INDC(NDS)-0833, 2021). A site's number counts its element's sites in the structure's order."], "caution": "Some of these results are doubtful; see the notes after them.", "values": {"sites": {"Y1": {"Vzz_1e21_V_per_m2": -2.61, "asymmetry": 0.9}, "Y2": {"Vzz_1e21_V_per_m2": 2.28, "asymmetry": 0.73}, "Mo": {"Vzz_1e21_V_per_m2": 7.47, "asymmetry": 0.75, "isotope": "95Mo", "quadrupole_coupling_size_MHz": 3.97, "highest_NQR_line_MHz": 1.09}, "Ga1": {"Vzz_1e21_V_per_m2": 11.1, "asymmetry": 0.88, "Vzz_axis": "along a", "isotope": "69Ga", "quadrupole_coupling_size_MHz": 46.0, "highest_NQR_line_MHz": 25.8}, "Ga2": {"Vzz_1e21_V_per_m2": 9.95, "asymmetry": 0.96, "Vzz_axis": "at 60° to its shortest bond (to Ga)", "isotope": "69Ga", "quadrupole_coupling_size_MHz": 41.2, "highest_NQR_line_MHz": 23.5}, "C1": {"Vzz_1e21_V_per_m2": -1.01, "asymmetry": 0.3}, "C2": {"Vzz_1e21_V_per_m2": 0.89, "asymmetry": 0.98}}}, "structure": {"cell": {"a": 10.214, "b": 5.978, "c": 14.127, "beta": 105}, "sites": [["Y", "8f", 0.1202, 0.0712, 0.1046], ["Y", "8f", 0.2067, 0.0907, 0.3953], ["Mo", "8f", 0.0633, 0.412, 0.9293], ["Ga", "4e", 0, 0.827, 0.25], ["Ga", "8f", 0.1224, 0.4596, 0.2456], ["C", "4c", 0.25, 0.25, 0], ["C", "8f", 0.0744, 0.2754, 0.4999]], "relaxed_in": "r²SCAN", "starting_structure": "a calculated one from the Open Quantum Materials Database"}, "ground_state": {"method": "r²SCAN", "program": "dft", "energy_above_hull_meV_per_atom": 32, "magnetic_order": "none"}, "notes_on_the_results": {"notes": ["By Löwdin's projections, Ga1's p orbital along the axis of Vzz holds 0.63 electrons, and the two across it 0.88 each on average; Ga2's p orbital along the axis of Vzz holds 0.64 electrons, and the two across it 0.86 each on average. These counts move charge from anions to cations, so they compare only between sites with like neighbours, and to about 0.03 electron. In our tests such counts followed large changes of a gradient, but not always those of about 10%.", "At Y1, Y2, Mo, C1 and C2, a coarser mesh of k-points may change the gradient by up to a quarter, or by 0.04 × 10²¹ V/m² where it is small.", "Where the asymmetry is near 1, Vzz's sign and axis say little."]}, "run_times": {"this_property": ["r²SCAN single point with electric field gradients, 2 runs (24 atoms): 21 s (243 k-points) and 35 s (484 k-points) on 16 vCPUs (AMD EPYC).", "r²SCAN single point (24 atoms, 243 k-points): 34 s on 16 vCPUs (AMD EPYC).", "Together these used 24 vCPU-minutes."]}}